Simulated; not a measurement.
{"formula": "Tl2Au2P2Se6", "space_group": "C2/m", "property": "lattice thermal conductivity", "of": {"temperature_K": 600}, "method": {"name": "the phonons' Boltzmann equation with three-phonon, four-phonon and isotope scattering, and wave-like tunnelling between branches, on forces from r²SCAN+rVV10", "program": "The DFT code, phono3py 4.13 and FourPhonon 1.3, with our own scripts for the force constants", "known_error": "In our tests near 300 K, some in PBEsol, crystals that were too anharmonic for this method or had imaginary modes came out at 0.3 to 4 times the measured value."}, "notes": ["An element's sites are numbered in the order in which the structure lists them.", "Wavevectors q are in the reciprocal axes of the conventional cell.", "The vibrations are calculated without spin–orbit coupling, which can shift them with such heavy atoms.", "The remaining notes are on the crystal's structure and ground state.", "Without spin–orbit coupling, a narrow gap in r²SCAN+rVV10 of a compound of Sb, Te, Hg or Tl can be too wide as well as too narrow."], "caution": "Some of these results are doubtful; see the notes after them.", "values": {"conductivity_W_per_m_K": null}, "structure": {"cell": {"a": 12.248, "b": 7.163, "c": 8.363, "beta": 121.6}, "sites": [["Tl", "4i", 0.2186, 0, 0.7731], ["Au", "4g", 0, 0.2673, 0], ["P", "4i", 0.4664, 0, 0.3463], ["Se", "4i", 0.2598, 0, 0.1826], ["Se", "8j", 0.0604, 0.2435, 0.3262]], "relaxed_in": "r²SCAN+rVV10", "starting_structure": "a measured one from the Crystallography Open Database"}, "ground_state": {"method": "r²SCAN+rVV10", "program": "dft", "energy_above_hull_meV_per_atom": 0, "magnetic_order": "none"}, "notes_on_the_results": {"notes": ["The conductivity isn't settled, since at 600 K the calculated widths of its phonons are on average 36.0% of their frequencies, counting none as over 100%, and we trust this perturbation theory only up to 8%. Without four-phonon scattering, whose calculated rates are unsure once they are so high, the mean width would be 11.9%. The fitted force constants give no imaginary phonon.", "The solution itself came to 0.22 W/(m K), as a mean over directions. That and the figures below may be far off, and count as no values. In our tests, crystals that were too anharmonic mostly came out at 0.4 to 0.9 times their measured conductivities, but CuI at 4 times. The force constants were fitted to the forces in 118 randomly displaced supercells, with Born charges found by perturbation theory with r²SCAN.", "By direction, the solution came to 0.18 W/(m K) along a, 0.18 along b and 0.31 along c, and its principal values are 0.15, 0.18 and 0.31. The lowest lies 6° from the normal to b and c.", "The heat capacity is 1.56 MJ/(m³ K). In displacements as large as classical thermal motion's, the cubic forces are 27% of the harmonic ones. The strongest bonds set that figure, which says little of a loosely held atom. Over all the modes, most of which carry little heat, the phonons' widths are on average 36.0% of their frequencies, and would be 11.9% without four-phonon scattering. Four-phonon collisions make 53% of the scattering of those that carry the heat.", "Half of the heat is carried by phonons below 54 cm⁻¹, and nine tenths below 188, in a spectrum that reaches 485 and whose widest gap runs from 289 to 411. Half is carried by free paths of over 0.49 nm, in modes that hold 4.7% of the heat capacity. Half is carried by phonons that are faster than 0.91 km/s, and half by those that live longer than 0.67 ps. These medians follow whichever modes still carry the heat, so more scattering can raise them.", "By frequency, in steps of 50 cm⁻¹ from zero, the shares of the heat are 47, 13, 17, 13, 3, 1, 0, 0 and 4%, with 1% above 450. By branch, counted from the lowest at each wavevector, the first 6 carry 20, 12, 4, 1, 2 and 1%, and the other 30 together 60%.", "These are the 8 modes with the largest shares of the heat on this mesh of 810 wavevectors, each with its number of equivalent wavevectors, its frequency, speed and lifetime, and their joint share: branch 1 at q = (1/5, 0, 0), ×2, 7 cm⁻¹, 2.2 km/s, 7.4 ps, 3.6%; branch 1 at q = (1/5, 1/9, 0), ×4, 7 cm⁻¹, 2.1 km/s, 3.9 ps, 2.9%; branch 2 at q = (0, 0, 1/9), ×2, 5 cm⁻¹, 1.7 km/s, 10.0 ps, 2.7%; branch 2 at q = (0, 1/9, 1/9), ×4, 13 cm⁻¹, 2.0 km/s, 1.9 ps, 1.2%; branch 2 at q = (1/5, 0, −1/9), ×2, 9 cm⁻¹, 1.6 km/s, 3.2 ps, 0.9%; branch 1 at q = (2/5, 1/9, 0), ×4, 13 cm⁻¹, 1.9 km/s, 1.8 ps, 0.8%; branch 1 at q = (1/5, 2/9, 0), ×4, 8 cm⁻¹, 1.7 km/s, 2.0 ps, 0.8%; branch 2 at q = (1/5, 0, −2/9), ×2, 9 cm⁻¹, 1.7 km/s, 3.1 ps, 0.7%. The modes nearest Γ also stand for the longer waves that the mesh misses, so their shares, and those of the lowest frequencies, depend on the mesh. The four-phonon rates are sampled at random, so the lifetime and share of a mode that is scattered mostly that way can be far off.", "It would be 52% higher without four-phonon scattering, the same with one isotope of each element, and the same by relaxation times, which treat every collision as resisting the flow. Tunnelling between modes gives 72% of it, or 0.16 W/(m K), which is left out of the shares of the heat above. In grains of 100 nm, whose walls scatter every phonon, it is 0.21 W/(m K), or 95% as much. That includes 0.16 W/(m K) of tunnelling, which was calculated again with the walls' scattering added to the modes' widths. Of the heat in those grains, tunnelling aside, half is carried below 58 cm⁻¹ and nine tenths below 197, and the lowest three branches carry 35%. With tunnelling, the conductivity within such a grain is 0.18 W/(m K) along a, 0.18 along b and 0.30 along c. Tunnelling isn't calculated again for the mean values without four-phonon scattering and with one isotope of each element, but is held at 0.16 W/(m K).", "By the fitted force constants, the lowest optical mode at Γ is 18 cm⁻¹, with 64% of its kinetic energy on Tl, 19% on Au and 17% on Se (11% on Se2); and the lowest mode of the waves that double the cell, at q = (0, 0, 1/2), is 15 cm⁻¹, moving the atoms mostly along b, with 48% of its kinetic energy on Tl and 46% on Se (39% on Se2). Under 40 cm⁻¹ the fit can be off by tens of cm⁻¹, and can hide a weak instability. A mode can be low because its atoms are heavy, so these shares needn't show which atom is held most loosely.", "At 600 K its phonons are strongly damped. Heat then also shifts their frequencies, which is left out, and can change the value by a third or more.", "A separate calculation of its harmonic spectrum, by frozen waves, found no imaginary mode at its own wavevectors."]}, "run_times": {"this_property": ["Drawing of randomly displaced supercells: 1 s on 4 vCPUs (Intel Xeon).", "r²SCAN+rVV10 single point, 122 runs: from 9 s (36 atoms, 6 k-points) to 58 s (60 atoms, 18 k-points) on 16 vCPUs, summing to 40 min.", "r²SCAN DFPT permittivity and Born charges with their ground state (12 atoms, 72 k-points, further k-points of its own for the field's response): 69 s on 16 vCPUs (AMD EPYC).", "phono3py and FourPhonon, phonon Boltzmann transport with three-phonon scattering and randomly sampled four-phonon processes, after a fit of force constants to given forces (12 atoms, 810 three-phonon q-points): 7.7 min on 16 vCPUs (AMD EPYC).", "Together these used 13 vCPU-hours."]}}